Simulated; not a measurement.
{"formula": "Rh3Pd2", "space_group": "R-3m", "property": "orbital make-up of the electronic states", "method": {"name": "r²SCAN, with Löwdin's projections of the states", "program": "our DFT code", "known_error": "In our tests on 61 crystals, our DFT code and VASP agreed within 0.05 eV on a centre and 1 point on a share nine times in ten, but another choice of orbitals often changes a share by 10 to 60% of itself, and typically moves a centre by 0.1 eV, or by 0.3 for an early metal's d and 0.7 for a metal's p."}, "notes": ["Our DFT code projects the states on free atoms' orbitals, made orthogonal by Löwdin's method, and our own script averages over energy, so counts and shares are approximate.", "A shell's centre is the mean energy of the middle 80% of its filled states, over all its element's atoms, and its marks are the means around their 10% and 90% points. Its count includes its share of the bonds, so a formally empty shell has one too.", "Energies are from the Fermi level, and states are counted down to −12 eV. A shell may have gaps between its marks, so its centre is a mean and needn't be a level. Weight in a distant band can pull a mark far out, and the centre too.", "Densities of states are of both spins, and are converged to about 5%, except beside narrow peaks and in dips. Those at the Fermi level are averaged over about 0.1 eV, so beside a steep edge they take in its tail.", "The rest of the states lies in shells that aren't named, such as most elements' outer s, or in no orbital, as between the atoms. Most metals' empty p shells aren't projected on, so their neighbours' counts and shares take in part of that weight."], "values": {"filled_shells": {"Rh 4d": {"electrons_per_atom": 8.1, "centre_eV": -3.03, "lower_mark_eV": -5.4, "upper_mark_eV": -0.6}, "Pd 4d": {"electrons_per_atom": 9.3, "centre_eV": -2.81, "lower_mark_eV": -5.0, "upper_mark_eV": -0.6}}, "states_at_the_fermi_level_per_eV_per_atom": 1.31, "mean_states_per_eV_per_atom_in_ranges_from_the_fermi_level": {"−1.5 to 0 eV": 1.43, "−0.3 to 0 eV": 1.45, "0 to 0.3 eV": 1.45, "0 to 1.5 eV": 0.83}, "shares_at_the_fermi_level_percent": {"Rh 4d": 57, "Pd 4d": 38, "the rest": 5}, "states_at_the_fermi_level_per_eV_per_atom_of_its_element": {"Rh 4d": 1.25, "Pd 4d": 1.25}}, "structure": {"cell": {"a": 2.717, "c": 33.276}, "sites": [["Rh", "3a", 0, 0, 0], ["Rh", "6c", 0, 0, 0.3976], ["Pd", "6c", 0, 0, 0.2013]], "relaxed_in": "r²SCAN", "starting_structure": "a calculated one from the Alexandria database"}, "ground_state": {"method": "r²SCAN", "program": "our DFT code", "energy_above_hull_meV_per_atom": 30, "magnetic_order": "none"}, "notes_on_the_results": {"notes": ["Within 1.5 eV of the Fermi level the density of states, per eV and atom and averaged over about 0.1 eV, is highest (1.70) at the lower end of that range. Within 1.5 eV of the Fermi level it is lowest (0.22) at +1.20 eV."]}, "run_times": {"this_property": ["Our DFT code, r²SCAN single point with density of states (5 atoms, 15×15×15 k-mesh, 28×28×28 k-mesh for the density of states): 31 s on 16 vCPUs (AMD EPYC)."]}}